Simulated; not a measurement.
{"property": "capture of carriers at a defect's level", "host": "wurtzite GaN", "formula": "GaN", "space_group": "P6_3mc", "defect": "B on a site of Ga next to Li on a site of Ga", "symbol": "B_Ga–Li_Ga", "level": "(0/-1)", "series": ["Capture at the levels of B_Ga–Li_Ga in wurtzite GaN", "Capture at the (0/-1) level of B_Ga in wurtzite GaN, alone and with a neighbouring defect", "Capture at the (0/-1) level of Li_Ga in wurtzite GaN, alone and with a neighbouring defect"], "method": "Every value is calculated by DFT, and not measured, in our plane-wave PAW DFT code. Each is under its method's name: the screened hybrid HSE06; DD-r²SCAN, which is r²SCAN with a share of 1/ε∞ = 0.184 of unscreened exact exchange; the middle-range hybrid HISS; or plain r²SCAN, whose gap is too narrow. The cell has 156 sites, on r²SCAN's lattice, with one mean-value k-point and smooth cutoffs centred on 480 eV (HSE06 and HISS) and 510 eV (DD-r²SCAN and r²SCAN). Each charge's start came from a search of many sites, shapes and spins in r²SCAN and HSE06, on an earlier build. HSE06 relaxed those starts. To find two states that a downhill path joins, one charge's structure is then given the other charge and relaxed. Each method relaxed both states at those spins, and followed each along the line through the minima, with closed shells kept unpolarised. Lower electronic states were searched for at both minima's structures, and not at the other points. The points take a looser SCF tolerance than the default, which moved a test's energy by under 0.2 meV. Where the carrier leaves its orbital on the defect, the difference of the two curves is extended as a straight line. Levels have Kumagai and Oba's correction (Phys. Rev. B 89, 195205), and count from that method's own band edges. The ions beyond the cell are added, as a second vibration that a point charge displaces, to the relaxation energies, Huang–Rhys factors, light, barriers and cross-sections. Cross-sections follow Alkauskas, Yan and Van de Walle (Phys. Rev. B 90, 075202), on each method's anharmonic curves. All take HSE06's electron–phonon coupling with the bands within 26 meV of the edge, uncorrected for the cell's charge, and a point charge's Sommerfeld factor at HSE06's harmonic mean mass. That analysis is by our own code. There is no spin–orbit coupling, dispersion term, vibrational entropy or narrowing of the gap by vibrations.", "lab_check": {"result": "This kind missed most of the marks that were set before it was compared with measurements. Only its levels passed. The figures are HSE06's, mostly for Si, Ge and GaN, and no gate oxide or silicon nitride was checked.", "levels": "Passed in HSE06 and DD-r²SCAN, and missed in the other two. 55 of 57 were found, and missed by 0.13 eV on average (10% of the gap), and by up to 0.67. DD-r²SCAN's missed by 0.13, HISS's by 0.18 and r²SCAN's by 0.28. Differences within a host missed by 0.14 eV, which is 90% of their mean size, though those over 0.2 eV had the right sign in 93% of pairs. The only three in oxides (Ga₂O₃ and ZnO) were all about 0.4 eV too shallow (34 to 71% of their depth). HSE06's gaps of GaN and AlN are 8% too narrow, and the other hybrids' 5 to 16% too wide. Oxides' gaps may be further off.", "relaxation_energies": "Missed. 20 were too large by 0.17 eV on average (53% of the measured mean), as an offset and not a factor, and the other hybrids' were larger still. In GaN about 0.07 eV of that comes from how the measured ones are defined. Changes within a host were good to 28%, and those over 0.1 eV had the right sign in 96% of pairs. Ten phonon energies were 37% too low, largely as they leave out the ions beyond the cell.", "light": "Missed. All 16 energies were too low, by 0.45 eV on average (17%; DD-r²SCAN's missed by 12% and HISS's by 11%) and by up to 1.3 in ZnO, though changes over 0.2 eV within a host all had the right sign. Ten widths in GaN were within 11% on average, but their order was unreliable.", "cross_sections": "Missed badly. 30 of 44 got a value. The 16 that release under three times their relaxation energy were off by a median factor of 10, and by up to 10⁵. The other 14 were off by a median factor of about 6,000, and by up to 10¹⁰ or more, nearly all too low, as were all 7 at attractive centres.", "barriers": "Missed. The cross-sections' own had a value for only 11, which missed by 0.02 eV on average, or as much as their size. Of the 16 classical barriers on the curves, 8 were under 0.1 eV, and the rest were 0.12 to 2.3 eV. So a high barrier or a small cross-section here doesn't show that the real capture is slow."}, "known_error": "A random sample, of 69 levels of 25 defects, was repeated in HSE06 in a cell about twice as large, at one k-point. In gaps over 2 eV the levels moved by 0.3% of the gap on average, the relaxation energies by 1.5% of their mean and the barriers by 5% of theirs. In narrower gaps those were 1.3%, 7% and 27%, the last mostly in a few cases. Cross-sections typically moved under twofold, but at worst by over 10⁵ (in Ge). By the later, fuller set of those repeats, about one in nine distances between the minima, and one in seven Huang–Rhys factors, moved by 10% or more. Searching 26 crossings in all coordinates changed their barriers by about 20% of their mean, and lowered 5 by over 0.1 eV. In a small cell, VASP's HSE06 repeated 172 sums of the two relaxation energies to 0.3% of their mean in the wider gaps, and to 0.5% in the narrower. In one more it ended in another electronic state, and was 55% higher. A barrier that rests on an extended curve is rough. Searching 61 defects again, with three times the random moves, found a lower state at 7 of their 183 stable charges (4%).", "definitions": "Q is the mass-weighted distance along the straight line from the higher charge's minimum (x = 0) to the lower's (x = 1). A charge's relaxation energy is its energy at the other's structure above its own minimum. Its phonon energy is from the cell's curvature along Q about that minimum, and its Huang–Rhys factor counts the phonons in its relaxation. A barrier on the curves is the least classical energy at which the two states meet, with the carrier at its band's edge. Tunnelling or a crossing off the line can make a real activation energy far lower, and a repulsive centre's field adds to it. Marcus's is (released − λ)²/4λ, for the mean relaxation energy λ, where the two are within twofold. A capture is inverted if it releases more than the final charge's relaxation energy. Light's energies are vertical ones, between the level and that band's edge. They're given where they lie in the gap and both charges keep the carrier on the defect, and don't show that it glows. A width is at half height, for a Gaussian. It takes one vibration along the line for all those in the cell, and so is narrower than they would give wherever soft and stiff ones both take part. A cross-section is for direct capture by many phonons alone, into one final structure, and is the coefficient over √(3kT/m), with the density-of-states mass. It leaves out capture through excited or hydrogen-like states, other vibrations, Auger capture and light, so a real one can be far larger. The carrier is taken to be in its band, though many oxides trap holes by themselves. A host's atom between the sites, with an empty site beside it, has sometimes just swung aside by about 1 Å, with its bonds whole. A small v is a vacancy.", "notes_with_values_in_HSE06_unless_they_name_another_method": ["Some of these results are doubtful; see the notes after them."], "band_gap_eV": {"HSE06": 3.21, "DD-r²SCAN": 3.69, "HISS": 4.06, "r²SCAN": 2.36}, "level_above_valence_band_eV": {"HSE06": 0.71, "DD-r²SCAN": 0.71, "HISS": 1.02, "r²SCAN": -0.07}, "distance_between_the_minima_u½Å": {"HSE06": 4.74, "DD-r²SCAN": 4.75, "HISS": 4.9, "r²SCAN": 4.62}, "longest_move_of_an_atom_Å": {"HSE06": 0.64, "DD-r²SCAN": 0.64, "HISS": 0.67, "r²SCAN": 0.62}, "part_of_each_relaxation_energy_from_ions_beyond_the_cell_eV": 0.14, "states": [{"charge": 0, "net_spin_μB": 0, "structure_in_HSE06": "One B lies on a 4-fold site of Ga, with 4 N at 1.56 to 1.60 Å. One Li lies on a 4-fold site of Ga, with 3 N at 1.93 to 1.95 Å. Those two atoms are 3.40 Å apart. Of the host's other atoms, these have drawn together: N–N from 3.18 to 1.56 Å. Of the host's other atoms, these have drawn apart: Ga–N from 1.95 to 3.02 Å.", "relaxation_energy_eV": {"HSE06": 1.23, "DD-r²SCAN": 1.15, "HISS": 1.88, "r²SCAN": 0.26}, "phonon_energy_meV": {"HSE06": 52, "DD-r²SCAN": 50, "HISS": 56, "r²SCAN": 46}, "Huang_Rhys_factor": {"HSE06": 22.0, "DD-r²SCAN": 22.0, "HISS": 32.0, "r²SCAN": 4.1}}, {"charge": -1, "net_spin_μB": 1, "structure_in_HSE06": "One B lies on a 4-fold site of Ga, with 4 N at 1.61 to 1.66 Å. One Li lies on a 4-fold site of Ga, with 3 N at 1.95 to 1.96 Å. Those two atoms are 3.45 Å apart.", "relaxation_is_a_rough_one_from_an_extended_curve_in": "DD-r²SCAN and r²SCAN", "relaxation_energy_eV": {"HSE06": 2.98, "DD-r²SCAN": 3.42, "HISS": 3.31, "r²SCAN": 3.16}, "phonon_energy_meV": {"HSE06": 54, "DD-r²SCAN": 55, "HISS": 57, "r²SCAN": 52}, "Huang_Rhys_factor": {"HSE06": 54.0, "DD-r²SCAN": 61.0, "HISS": 57.0, "r²SCAN": 59.0}}], "electron_capture": {"reaction": "B_Ga–Li_Ga(0) + e⁻ → B_Ga–Li_Ga(-1)", "centre": "neutral", "energy_released_eV": {"HSE06": 2.5, "DD-r²SCAN": 2.98, "HISS": 3.03, "r²SCAN": 2.43}, "barrier_rests_on_an_extended_curve_in": "HSE06, DD-r²SCAN, HISS and r²SCAN", "barrier_on_the_curves_eV": {"DD-r²SCAN": 0.04, "r²SCAN": 0.08}, "Marcus's_barrier_eV": {"HISS": 0.02}, "no_cross_section": "No usable electron–phonon coupling was obtained."}, "hole_capture": {"reaction": "B_Ga–Li_Ga(-1) + h⁺ → B_Ga–Li_Ga(0)", "centre": "attractive", "energy_released_eV": {"HSE06": 0.71, "DD-r²SCAN": 0.71, "HISS": 1.02, "r²SCAN": -0.07}, "barrier_rests_on_an_extended_curve_in": "r²SCAN", "barrier_on_the_curves_eV": {"r²SCAN": "0.3 to 0.5, by where the extension begins"}, "Marcus's_barrier_eV": {"HISS": 0.24}, "no_cross_section": "No usable electron–phonon coupling was obtained."}, "agreement_between_methods": {"the_level_lies": {"in the gap's lower half": "HSE06, DD-r²SCAN and HISS", "outside the gap": "r²SCAN"}, "the_lower_barrier_on_the_curves_is": {"the electron's": "HSE06, DD-r²SCAN and HISS"}, "the_electron's_capture_is": {"not inverted": "HSE06, DD-r²SCAN, HISS and r²SCAN"}, "the_hole's_capture_is": {"not inverted": "HSE06, DD-r²SCAN, HISS and r²SCAN"}, "range_of_λ_among_the_hybrids_as_percent_of_its_mean": 21}, "atoms_in_HSE06": {"orbital_that_takes_the_carrier": "By Löwdin's projections at x = 0.5 and one k-point, which can make like atoms differ, it has 44% on N1 (mostly p), 26% on N4 (mostly p) and 8% on Ga1 (mostly p), and 3% on the half of the atoms that is furthest from the defect.", "bonds_and_near_distances_that_change_most_Å_from_0_to_-1": ["Ga1–N4 3.015 → 1.998", "N1–N4 1.564 → 2.505", "Ga1–N10 1.868 → 1.953", "Ga1–N9 1.873 → 1.947", "Ga1–N8 1.864 → 1.933", "N3–B1 1.595 → 1.661"], "columns": "atom | place at x = 0, in Å from the defect's middle | move to x = 1, in Å | moments at x = 0 and 1, in μB | Bader charges likewise", "nearest_atoms": ["B1 | -0.85 -1.48 0.01 | -0.15 -0.01 -0.08 | 0.00 0.02 | 2.20 2.19", "Li1 | 0.85 1.48 -0.01 | -0.05 -0.02 -0.01 | 0.00 0.01 | 0.87 0.87", "N1 | -1.45 -0.26 -0.77 | 0.26 0.25 0.07 | 0.00 0.72 | -1.27 -1.39", "N2 | 0.41 -2.21 -0.61 | -0.04 0.00 -0.02 | 0.00 0.00 | -1.83 -1.79", "N3 | -0.93 -1.44 1.60 | -0.05 0.01 -0.01 | 0.00 0.00 | -1.82 -1.78", "N4 | -2.23 -1.61 -0.78 | -0.12 -0.62 0.14 | 0.00 0.07 | -1.28 -1.76", "N5 | 2.28 0.40 -0.74 | -0.01 0.00 -0.01 | 0.00 0.01 | -1.74 -1.74", "N6 | 0.62 1.35 1.92 | -0.01 0.00 0.01 | 0.00 0.01 | -1.74 -1.74", "N7 | 0.62 3.27 -0.75 | -0.01 0.00 -0.01 | 0.00 0.01 | -1.75 -1.74", "Ga1 | -2.54 -4.50 0.03 | 0.03 0.36 -0.10 | 0.00 0.01 | 1.61 1.67", "N8 | -0.95 -5.10 -0.72 | -0.02 0.00 0.00 | 0.00 0.00 | -1.67 -1.69", "N9 | -2.55 -4.18 1.88 | 0.00 0.01 0.00 | 0.00 0.00 | -1.67 -1.69", "N10 | -4.16 -5.07 -0.73 | 0.03 0.02 0.01 | 0.00 0.01 | -1.67 -1.69"]}, "curves_in_HSE06": {"columns": "x | Q in u½Å | the cell's energy in eV above its own minimum, of B_Ga–Li_Ga(0) | of B_Ga–Li_Ga(-1). Brackets mark a point that the curve leaves out, as one charge's electrons are changing their state there or before it, and a dash one that wasn't obtained.", "points": ["-0.43 | -2.02 | 2.678 | –", "-0.34 | -1.63 | 1.463 | (4.612)", "-0.25 | -1.18 | 0.635 | (3.748)", "-0.18 | -0.85 | 0.289 | (3.360)", "0.00 | 0.00 | 0.000 | (2.837)", "0.17 | 0.79 | 0.138 | (2.430)", "0.33 | 1.58 | 0.431 | 1.810", "0.50 | 2.37 | 0.758 | 1.143", "0.67 | 3.16 | 1.009 | 0.579", "0.83 | 3.95 | 1.087 | 0.170", "1.00 | 4.74 | (1.087) | 0.000", "1.16 | 5.50 | (1.310) | 0.227", "1.25 | 5.93 | (1.692) | 0.642", "1.35 | 6.39 | (2.462) | 1.456", "1.44 | 6.82 | (3.633) | 2.671"]}, "host_crystal": {"primitive_cell_Å": ["3.1839 0.0000 0.0000", "-1.5920 2.7574 0.0000", "0.0000 0.0000 5.1846"], "supercell_matrix": [[3, -1, 1], [-2, -3, 2], [1, -2, -2]], "nearest_image_Å": 12.6, "means_over_directions_in_r²SCAN": {"optical_permittivity": 5.43, "static_permittivity": 9.95, "mean_longitudinal_optical_phonon_meV": 91}, "masses_of_one_band_and_valley_in_HSE06": {"electron": {"density_of_states": 0.2, "harmonic_mean": 0.2}, "hole": {"density_of_states": 1.4, "harmonic_mean": 0.51}}}, "notes_on_the_results": {"notes_with_values_in_HSE06_unless_they_name_another_method": ["The search for starts, in HSE06 or r²SCAN, met a state a little under its own lowest B_Ga–Li_Ga(0), at this charge or another, in which the host had rearranged further or another defect had formed. That state wasn't taken as a start.", "In r²SCAN the search's lowest B_Ga–Li_Ga(0) had a net spin of 2 μB, but that method's values here are at HSE06's spin.", "At the other charge's structure B_Ga–Li_Ga(0) has a lower electronic state than the one whose values are given: by 0.65 eV in HSE06 (net spin 2 μB), 0.77 eV in DD-r²SCAN (net spin 2 μB), 1.09 eV in HISS (net spin 0 μB) and 0.35 eV in r²SCAN (net spin 2 μB).", "In HSE06 the relaxation energy of B_Ga–Li_Ga(-1) is from a calculated point that the curves leave out, where the carrier has partly spread. The extended curve passes above it, at 3.54 eV, since the spreading lowers that point and the extension can overshoot, so the electron's barrier is rough.", "In HSE06 and DD-r²SCAN the curves leave out one or more points at or between the minima, from where the energy or slope breaks from their trend, so barriers beyond that are less sure.", "In HSE06, DD-r²SCAN and HISS an atom moves by over 0.6 Å, so one straight vibration describes the change only roughly.", "In HISS the relaxation energy of B_Ga–Li_Ga(-1) is from a calculated point that the curves leave out, where the carrier has partly spread. The extended curve passes above it, at 4.06 eV, since the spreading lowers that point and the extension can overshoot, so the electron's barrier is rough.", "In HISS the carrier changes its orbital on the defect between the minima. The curves keep to one orbital, so barriers beyond that change are less sure.", "In r²SCAN the level lies outside the gap, so one of the two charges would give up its carrier to a band.", "In r²SCAN the relaxation energy of B_Ga–Li_Ga(0) is from a calculated point that the curves leave out, where the carrier has partly spread. The extended curve passes above it, at 0.33 eV, since the spreading lowers that point and the extension can overshoot.", "In r²SCAN a curve has a hump between the minima, so the straight line is a poor path, and its barriers, phonon energies and cross-sections may be far off."]}, "run_times": ["HSE06 relaxation and search for lower electronic states in our DFT code, 3 runs (156 atoms): 20 to 33 s each on one H100.", "HSE06 in our DFT code: both charges' relaxations, the points of both curves, and the searches for lower electronic states (156 atoms): 201 s on one H100.", "HSE06 relaxation of the perfect supercell, and band edges in the primitive cell, in our DFT code (156 atoms): 19 s on one H200.", "HSE06 electron–phonon couplings with the band edges in our DFT code (156 atoms): 54 s on one H100.", "DD-r²SCAN in our DFT code: both charges' relaxations, the points of both curves, and the searches for lower electronic states (156 atoms): 241 s on one H100.", "DD-r²SCAN relaxation of the perfect supercell, and band edges in the primitive cell, in our DFT code (156 atoms): 17 s on one H200.", "HISS in our DFT code: both charges' relaxations, the points of both curves, and the searches for lower electronic states (156 atoms): 332 s on one H100.", "HISS relaxation of the perfect supercell, and band edges in the primitive cell, in our DFT code (156 atoms): 28 s on one H200.", "r²SCAN in our DFT code: both charges' relaxations, the points of both curves, and the searches for lower electronic states (156 atoms): 1,020 s on 32 vCPUs (AMD EPYC 9755).", "r²SCAN relaxation of the perfect supercell, and band edges in the primitive cell, in our DFT code (156 atoms): 12 s on one H200."]}